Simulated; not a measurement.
{"formula": "CuPSe2", "space_group": "Pnma", "property": "plasma frequency and Fermi velocity", "method": {"name": "r²SCAN", "program": "The DFT code and BoltzTraP2 26.3.1", "known_error": "In our tests on 28 metals, its plasma frequencies missed the measured ones by 13% in the median and were mostly too high, most of all in the magnets Fe and FeSn, at 1.7 and 2.6 times the measured."}, "notes": ["BoltzTraP2 interpolated the bands from 4616 irreducible k-points. The sums over the Fermi surface are at 300 K, without spin–orbit coupling. The plasma frequency is Drude's, unscreened. All electrons are taken to have one mean free path λ, which isn't calculated. Correlations that make electrons heavier are left out."], "structure": {"cell": {"a": 8.278, "b": 3.955, "c": 11.17}, "sites": [["Cu", "4c", 0.2118, 0.25, 0.141], ["P", "4c", 0.049, 0.25, 0.4613], ["Se", "4c", 0.3066, 0.25, 0.5149], ["Se", "4c", 0.4822, 0.25, 0.2284]], "relaxed_in": "r²SCAN", "starting_structure": "a calculated one from the Alexandria database"}, "values": {"plasma_frequency_eV": 1.45, "rms_fermi_velocity_1e5_m_per_s": 2.26, "resistivity_times_mean_free_path_1e-16_ohm_m2": 59.1, "lowest_plasma_frequency_eV": 1.1, "highest_plasma_frequency_eV": 1.81, "resistivity_times_mean_free_path_along_best_axis_1e-16_ohm_m2": 45.1, "resistivity_times_mean_free_path_along_worst_axis_1e-16_ohm_m2": 83.8}, "ground_state": {"method": "r²SCAN", "program": "dft", "energy_above_hull_meV_per_atom": 60, "magnetic_order": "none"}, "notes_on_the_results": {"notes": ["The plasma frequency is 1.81 eV along b, 1.35 along c and 1.10 along a, with a root mean square of 1.45. On their own k-mesh, these sums have 0.36 states per eV and atom at the Fermi level.", "The resistivity times λ is 45.1 × 10⁻¹⁶ Ω m² along b, 60.1 along c and 83.8 along a, with a harmonic mean of 59.1."]}, "run_times": {"this_property": ["r²SCAN single point with band energies, 16 runs (16 atoms, 120 k-points): from 11 s (bands at 46 k-points) to 2.9 min (bands at 923 k-points) on 16 vCPUs, summing to 12 min.", "BoltzTraP2, band interpolation and Boltzmann transport, 5 runs (16 atoms, 8 bands): from 4 s (276 irreducible k-points) to 18 s (1,768 irreducible k-points) on 4 vCPUs (Intel Xeon), summing to 40 s.", "BoltzTraP2, band interpolation and Boltzmann transport (16 atoms, 8 bands, 4,616 irreducible k-points): 63 s on 32 vCPUs (Intel Xeon).", "Together these used 3.8 vCPU-hours."]}}